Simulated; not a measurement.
{"formula": "ZnAs", "space_group": "Pbca", "property": "relaxed structure and ground state", "method": {"name": "LDA", "program": "dft", "in_general": "The crystal is relaxed with density functional theory in a plane-wave PAW code, using LDA, the local density approximation, with spin. DFT starts from a learned potential's guess (PET-MAD or PET-OMat) where that lies near the starting structure, and from the starting structure too where the guess goes far. A few collinear magnetic orders are tried wherever a moment survives, and the relaxation keeps the starting symmetry unless such an order lowers it. All this is at 0 K, for perfectly ordered crystals, without zero-point energy, spin–orbit coupling, a Hubbard U or long-range dispersion forces.", "caveats": ["Its PAW files were made for PBE, and in tests two programs' LDA formation energies typically differed by 0.01 eV per atom, and by 0.02 in oxides."]}, "structure": {"cell": {"a": 5.572, "b": 7.114, "c": 7.425}, "sites": [["Zn", "8c", 0.0381, 0.1141, 0.1328], ["As", "8c", 0.1379, 0.5756, 0.8973]], "relaxed_in": "LDA", "starting_structure": "a measured one from the Crystallography Open Database", "before_relaxation": {"space_group": "Pbca", "cell": {"a": 5.673, "b": 7.275, "c": 7.557}, "sites": [["Zn", "8c", 0.0414, 0.1202, 0.1355], ["As", "8c", 0.1382, 0.5727, 0.8992]]}}, "values": {"volume_Å3_per_atom": 18.4, "density_g_per_cm3": 6.33, "formation_energy_eV_per_atom": -0.105, "band_gap_eV": 0.2, "least_direct_gap_eV": 0.68, "magnetic_order": "none"}, "measured": ["Measured at 300 K: a = 5.673 Å, b = 7.275 Å and c = 7.557 Å (Fischer et al., Inorganic Chemistry, 2014; COD 4340532). The relaxed volume is 5.6% smaller. In the measured cell, the relaxed fractional coordinates put every atom within 0.06 Å of its measured place. One Zn atom's nearest Zn in the measured crystal lies at 2.73 Å, and in the relaxed one those two lie 2.59 Å apart. Either the calculation or the measurement may be at fault, since published coordinates are often much less sure than the cell."], "notes_on_the_results": {"notes": ["Relaxed ZnAs: space group Pbca, 16 atoms in the primitive cell, 18.40 Å³ per atom, 6.33 g/cm³", "Neighbours: Zn has 4 As at 2.43 to 2.62 Å and 1 Zn at 2.59 Å [ZnAs₄, with angles of 89 to 132°]. As has 1 As at 2.42 Å and 4 Zn at 2.43 to 2.62 Å.", "Formation energy: −0.105 eV per atom, from hcp Zn (space group P6_3/mmc) and grey As (space group R-3m).", "Magnetism: no moments survive from a start with parallel spins.", "Band gap (LDA): 0.20 eV, indirect, from a point near k = (0.44, 0, 0) to a point near k = (0.27, 0.25, 0.12). The least direct gap is 0.68 eV, at a point near k = (0.47, 0, 0). Here k is in the reciprocal axes of the conventional cell."]}, "run_times": {"this_calculation": ["LDA single point, 4 runs (16 atoms): from 5 s (48 k-points, light settings) to 14 s (128 k-points) on 4 vCPUs (AMD EPYC), summing to 39 s.", "LDA relaxation (16 atoms, 72 k-points, 6 steps): 19 s on 4 vCPUs (AMD EPYC).", "LDA single point with band energies (16 atoms, 72 k-points, bands at 85 k-points): 13 s on 16 vCPUs (Intel Xeon).", "LDA single point with band energies, 3 runs (16 atoms, 72 k-points): from 11 s (bands at 18 k-points) to 13 s (bands at 36 k-points) on 4 vCPUs (AMD EPYC), summing to 35 s.", "Together these used 9.7 vCPU-minutes."]}}